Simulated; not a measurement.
{"formula": "Hf2Ga3Al", "space_group": "Cmmm", "property": "Bader charges", "method": {"name": "r²SCAN, with Bader's analysis of the density", "program": "our DFT code", "known_error": "In our tests on over 100 crystals, our DFT code's and VASP's mean charges of an element differed by 0.01 e in the median, and by about 0.3 e at most, in perchlorates, where our DFT code's match a calculation with all the electrons."}, "notes": ["Sites are numbered by element in the order of the structure's list, and are given only where an element's atoms differ by 0.05 e or more.", "A Bader charge is not an oxidation state: in a salt it's usually smaller, and in an alloy it also counts how the atoms share the space.", "Our own script averages the atoms' charges, and gives any maximum of the density on a bond between two like atoms of a non-metal or metalloid to those atoms.", "Electrons between the atoms, as in an electride, count as an atom's unless the density has a maximum there.", "The values leave out spin–orbit coupling."], "values": {"mean_charges_e": {"Hf": 1.14, "Ga": -0.8, "Al": 0.14}, "charges_of_unlike_sites_e": {"Ga1": -0.84, "Ga2": -0.79}, "mean_basin_volumes_Å3": {"Hf": 15.6, "Ga": 19.0, "Al": 15.2}}, "structure": {"cell": {"a": 3.916, "b": 12.775, "c": 4.129}, "sites": [["Hf", "4i", 0, 0.3477, 0], ["Ga", "2a", 0, 0, 0], ["Ga", "4j", 0, 0.1757, 0.5], ["Al", "2c", 0.5, 0, 0.5]], "relaxed_in": "r²SCAN", "starting_structure": "a calculated one from the Alexandria database"}, "ground_state": {"method": "r²SCAN", "program": "our DFT code", "energy_above_hull_meV_per_atom": 26, "magnetic_order": "none"}, "run_times": {"this_property": ["Our DFT code, r²SCAN single point with Bader charges (6 atoms, 864 k-points): 23 s on 4 vCPUs (AMD EPYC)."]}}